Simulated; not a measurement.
{"reaction": "[VO(H₂O)₅]²⁺ + C₅H₇O₂⁻ ⇌ [VO(C₅H₇O₂)(H₂O)₃]⁺ + 2 H₂O", "what": "Binding of C₅H₇O₂⁻, to give V(IV) with 1 × acetylacetonate, at a net charge of +1", "ligand": {"name": "acetylacetonate", "as_a_neutral_molecule": "C₅H₈O₂", "SMILES_without_its_movable_protons,_and_with_its_donors_numbered": "CC(=[O:1])[CH-:3]C(C)=[O:2]"}, "about": "An equilibrium in water at 25 °C and infinite dilution, of the sort that decides what wet etches, cleans and polishes dissolve and keep in solution. A complex here has one central atom, and is given in its lowest form found, with whatever number of bound waters that has. Ions and ligands are crossed to fill series, so many of these species would really precipitate, polymerise or react further, or form too slowly to be seen, and none of that is considered.", "series": ["Binding of C₅H₇O₂⁻, to give M(IV) with 1 × acetylacetonate, at a net charge of +1", "Binding of L, with a charge of −1, to give V(IV) with 1 × L, at a net charge of +1", "Binding of C₅H₇O₂⁻, to give V(IV) with n × acetylacetonate, at a net charge of +2 − n"], "method": {"solvent": "There are two models of the water, both inside a continuum. The fuller one gives each solute 12 explicit outer waters, beyond any that are bound to its centre. The other has no outer waters. The continuum has no hydrogen bonds, and hydrates small or highly charged ions too weakly, so without outer waters a reaction that neutralises charge is often too favourable by many powers of ten.", "structures": "The learned potential OrbMol-v2, with a cheap continuum and corrections from DFT, searched the number of bound waters, the donors, the protons' places, the shape and the conformation. The lowest forms were then relaxed in B3LYP-D4 by PySCF, in C-PCM water with SMD's radii, with def2-SVP on H to F, def2-TZVP on heavier atoms (less the main groups' f functions), and diffuse functions on N, chalcogens and halogens. They were ranked by their free energy in ωB97M-V, the main method, less 8 kJ/mol for each bound water, which is our estimate of its gain from outer waters. The lowest was given outer waters, as were any close second and any likely form with one or two more bound waters, which may last only among outer ones. The lowest of those was then taken, by that method and the potential's vibrations, or by DFT's own where those were in doubt. It's used in every method. The model with no outer waters uses the form from which that cluster was begun, which needn't be its own lowest. Except under its clusters, a species is described below as it is with no outer waters.", "outer_waters": "The learned potential searched about 250 arrangements of the outer waters on that form, and B3LYP-D4 relaxed the whole of the likeliest cluster in which the solute keeps its protons and ligands. Its vibrations are from one-sided differences of DFT's forces, less the potential's estimate of their anharmonic error. A solute X has the chemical potential of X(H₂O)₁₂, less that of (H₂O)₁₂ at a twelfth of the liquid's concentration. One minimum so stands for the liquid's many arrangements. Bound waters may come off as it relaxes, which leaves more than 12 outer ones, and those further ones are subtracted at water's own chemical potential. The solute's conformation isn't searched again among the waters, so it may keep an inner hydrogen bond that they would really open. A free ligand, or an ion with only water's ligands, usually has the mean of two or three independent searches. Any CCSD(T) value with outer waters is ωB97M-V's, plus what CCSD(T) changes in the reaction without them, in which each proton is for this counted as H₃O⁺ less H₂O. There is none if a species has another form among the waters.", "free_energies": "All methods share the terms for nuclear motion: a rigid rotor with B3LYP-D4's unscaled harmonic vibrations, from differences of its forces, with Grimme's free-rotor entropy for modes under about 100 cm⁻¹. Small imaginary wavenumbers, which waters' nearly free turns often give, count as real. The terms include the spin's multiplicity and the symmetry number, which for a complex and its clusters is that of its donors on the nearest ideal polyhedron, halved if it's chiral and its ligand isn't. A linear complex has the whole molecule's, if that is larger. Other forms, conformers and orbital degeneracy aren't counted. Solutes are at 1 mol/L, and water is the pure liquid.", "energies": "Final energies are single points by PySCF, in the def2-TZVPD basis with density fitting, in SMD's continuum of water at 25 °C, with SMD18's radii for Br and I and at least 2 Å for each metal. Elements past Kr have def2's scalar-relativistic core potentials, and there is no other relativity, no spin–orbit coupling and no counterpoise correction. The second continuum is C-PCM, with 1.2 times the van der Waals radii (1.32 Å for H, and at least 2.4 Å for metals) and no surface tensions. The values in a vacuum are on the same structures. There most ions with two or more negative charges don't bind their last electrons, which only the basis holds in. Open shells are unrestricted. Several fillings of the centre's open shell were tried where its levels lie close.", "water": "With outer waters, a water molecule's chemical potential is the step from (H₂O)₁₂ to (H₂O)₁₃, by the means of about 16 searches of each. Without them, it's that of one molecule in the continuum, at 55.34 mol/L.", "properties": "Charges, spins and Wiberg's bond orders are of ωB97M-V's orbitals in SMD, in intrinsic atomic orbitals that are built on the free atoms' Hartree–Fock orbitals. The frontier levels are that calculation's too, where the lowest empty one is often a diffuse state, and the dipole is about the centre of mass.", "tests": "Of 464 species that were searched again with twice the starts, 13 came out over 14 kJ/mol lower with outer waters, which is 2.5 powers of ten in a constant, and 13 as much higher. The largest fall was 25 kJ/mol. Of 925 searches of outer waters on ions that had several, 1 ended over 25 kJ/mol above their middle one, or the lower of two. Such a stray is left out, but wouldn't be noticed in a complex with a ligand, which nearly always has only one. In 189 reactions with no outer waters, ωB97M-V/def2-QZVPPD was 2.9 kJ/mol from the main method on average (4.2% of their free energies' mean size). In 189 reactions with no outer waters, ωB97M-V by Psi4 was 0.9 kJ/mol from the main method on average (1.3% of their free energies' mean size).", "runs": "The runs below include those on rival forms, whose warnings needn't apply to the forms that are used."}, "doubts": ["Some of these results are doubtful; see the notes after them."], "results": [{"model": "with 12 outer waters", "equation": "[VO(H₂O)₅]²⁺ + C₅H₇O₂⁻ ⇌ [VO(C₅H₇O₂)(H₂O)₃]⁺ + 2 H₂O", "known_error": "Against 553 binding constants that were measured, or follow from measured constants, ωB97M-V's values with 12 outer waters were 2.5 powers of ten off on average (50% of their mean size), with a mean error of +1.8. The other methods' average misses were: PBE0-D3(BJ) 3.3, r²SCAN-D4 2.9, CCSD(T) 2.5 (on 131). Between like-charged cases that differ only in the ion or the ligand, the 2741 changes were off by 67% of their measured mean size, and 92% of the 1754 of a power of ten or more had the right sign. Within one oxidation state, the 2708 changes were off by 67% of their measured mean size, and 92% of the 1736 of a power of ten or more had the right sign. The check of ωB97M-V, whose marks were 2 powers of ten, 50% and 85%, was missed. For the 172 with a ligand that we class, like this one, as binding by two donors, the mean error was +2.3, with a standard deviation of 1.8. For the 137 with this case's charges, the mean error was +1.3, with a standard deviation of 2.0. For the 6 with this ion, the mean error was +0.5, with a standard deviation of 1.4. For the 27 with this ligand, the mean error was +2.8, with a standard deviation of 1.5.", "scatter": "Independent searches of one solute's outer waters scatter by about 6 kJ/mol, which here is a standard deviation of about 1.3 in the value.", "log₁₀ K of binding": {"ωB97M-V": 13.9, "PBE0-D3(BJ)": 15.2, "r²SCAN-D4": 14.6}, "agreement": "The 3 methods agree in sign, and span 1.3, or 9% of ωB97M-V's value. They share the structures and the model of the water, whose errors aren't in that spread."}, {"model": "with no outer waters", "equation": "[VO(H₂O)₅]²⁺ + C₅H₇O₂⁻ ⇌ [VO(C₅H₇O₂)(H₂O)₃]⁺ + 2 H₂O", "known_error": "Against 553 binding constants that were measured, or follow from measured constants, ωB97M-V's values with no outer waters were 9.3 powers of ten off on average (185% of their mean size), with a mean error of +9.3. The other methods' average misses were: PBE0-D3(BJ) 10.0, r²SCAN-D4 10.1, LC-ωPBE-D3(BJ) 10.4, CCSD(T) 9.1 (on 188). Between like-charged cases that differ only in the ion or the ligand, the 2741 changes were off by 121% of their measured mean size, and 93% of the 1754 of a power of ten or more had the right sign. Within one oxidation state, the 2708 changes were off by 120% of their measured mean size, and 93% of the 1736 of a power of ten or more had the right sign. The check of ωB97M-V, whose marks were 2 powers of ten, 50% and 85%, was missed. For the 172 with a ligand that we class, like this one, as binding by two donors, the mean error was +9.8, with a standard deviation of 4.6. For the 137 with this case's charges, the mean error was +7.7, with a standard deviation of 4.2. For the 6 with this ion, the mean error was +13.8, with a standard deviation of 3.5. For the 27 with this ligand, the mean error was +10.1, with a standard deviation of 3.0.", "log₁₀ K of binding": {"ωB97M-V": 23.1, "PBE0-D3(BJ)": 23.8, "r²SCAN-D4": 23.9, "LC-ωPBE-D3(BJ)": 23.5}, "agreement": "The 4 methods agree in sign, and span 0.8, or 3% of ωB97M-V's value. They share the structures and the model of the water, whose errors aren't in that spread.", "in_another_continuum": {"ωB97M-V in C-PCM": 30.6}}], "free_energy's_parts_kJ_per_mol": {"ωB97M-V energy in a vacuum": -1033.5, "ωB97M-V SMD solvation": 910.7, "B3LYP-D4 nuclear motion, with spin and symmetry": -9.0, "total with no outer waters": -131.9, "ωB97M-V change to the model with outer waters": 52.8, "total with 12 outer waters": -79.1}, "species": [{"species": "[VO(H₂O)₅]²⁺", "spin": "doublet", "spins_tried": ["doublet"], "ωB97M-V_⟨S²⟩": 0.769, "coordination_number": 6, "shape": "octahedral", "opposite_each_other": ["H₂O and H₂O", "H₂O and H₂O", "H₂O and O"], "bonds_to_the_centre": [{"donor": "O", "B3LYP-D4_lengths_Å": [1.573], "ωB97M-V_bond_orders": [2.19]}, {"donor": "H₂O", "B3LYP-D4_lengths_Å": [2.045, 2.05, 2.056, 2.06, 2.234], "ωB97M-V_bond_orders": [0.35, 0.34, 0.34, 0.34, 0.18]}], "ωB97M-V_charges_e": {"V": 1.46, "H₂O, on average": 0.19, "O": -0.43}, "ωB97M-V_spin_on_the_centre": 1.16, "most_positive_proton": {"on": "O", "ωB97M-V_charge_e": 0.454, "B3LYP-D4_bond_length_Å": 0.973}, "ωB97M-V_levels_eV": {"highest filled": -10.952, "lowest empty": -0.241}, "ωB97M-V_dipole_D": 12.25, "ωB97M-V_SMD_solvation_energy_kJ_per_mol": -1002.0, "B3LYP-D4_zero_point_energy_kJ_per_mol": 335.9, "symmetry_number": 4, "searched": {"relaxations by the learned potential": 396, "constitutions ranked by DFT": 13, "forms that DFT began to relax": 12}, "other_forms": [{"form": "[VO(H₂O)₄]²⁺", "spin": "doublet", "shape": "square pyramidal", "donors": {"H₂O": 4, "O": 1}, "free_energy_above_it_with_no_outer_waters_kJ_per_mol": {"ωB97M-V": 27.4, "PBE0-D3(BJ)": 23.2, "r²SCAN-D4": 28.2, "LC-ωPBE-D3(BJ)": 22.7}}], "its_clusters_with_outer_waters": [{"hydrogen_bonds_given_to_the_outer_waters": 10, "hydrogen_bonds_taken_from_them": 0, "ωB97M-V_charge_on_them_e": 0.78, "B3LYP-D4_bonds_to_the_centre_Å": {"O": [1.588], "H₂O": [2.02, 2.03, 2.058, 2.071, 2.228]}, "ωB97M-V_chemical_potential_less_that_with_no_outer_waters_kJ_per_mol": -55.7}, {"hydrogen_bonds_given_to_the_outer_waters": 9, "hydrogen_bonds_taken_from_them": 1, "ωB97M-V_charge_on_them_e": 0.7, "B3LYP-D4_bonds_to_the_centre_Å": {"O": [1.583], "H₂O": [2.028, 2.031, 2.039, 2.042, 2.388]}, "ωB97M-V_chemical_potential_less_that_with_no_outer_waters_kJ_per_mol": -37.8}, {"hydrogen_bonds_given_to_the_outer_waters": 10, "hydrogen_bonds_taken_from_them": 2, "ωB97M-V_charge_on_them_e": 0.74, "B3LYP-D4_bonds_to_the_centre_Å": {"O": [1.584], "H₂O": [2.012, 2.02, 2.05, 2.074, 2.325]}, "ωB97M-V_chemical_potential_less_that_with_no_outer_waters_kJ_per_mol": -48.5}]}, {"species": "C₅H₇O₂⁻", "spin": "singlet", "ωB97M-V_most_negative_donor's_charge_e": -0.73, "ωB97M-V_levels_eV": {"highest filled": -7.917, "lowest empty": 1.159}, "ωB97M-V_dipole_D": 3.38, "ωB97M-V_SMD_solvation_energy_kJ_per_mol": -252.1, "B3LYP-D4_zero_point_energy_kJ_per_mol": 285.4, "symmetry_number": 1, "searched": {"relaxations by the learned potential": 176, "constitutions ranked by DFT": 1, "forms that DFT began to relax": 3}, "its_clusters_with_outer_waters": [{"hydrogen_bonds_given_to_the_outer_waters": 0, "hydrogen_bonds_taken_from_them": 6, "ωB97M-V_charge_on_them_e": -0.41, "ωB97M-V_chemical_potential_less_that_with_no_outer_waters_kJ_per_mol": -14.3}, {"hydrogen_bonds_given_to_the_outer_waters": 0, "hydrogen_bonds_taken_from_them": 5, "ωB97M-V_charge_on_them_e": -0.37, "ωB97M-V_chemical_potential_less_that_with_no_outer_waters_kJ_per_mol": -11.1}, {"hydrogen_bonds_given_to_the_outer_waters": 0, "hydrogen_bonds_taken_from_them": 5, "ωB97M-V_charge_on_them_e": -0.37, "ωB97M-V_chemical_potential_less_that_with_no_outer_waters_kJ_per_mol": -7.1}]}, {"species": "[VO(C₅H₇O₂)(H₂O)₃]⁺", "spin": "doublet", "spins_tried": ["doublet"], "ωB97M-V_⟨S²⟩": 0.765, "coordination_number": 6, "shape": "distorted octahedral", "opposite_each_other": ["H₂O and O", "H₂O and carbonyl O of C₅H₇O₂", "H₂O and carbonyl O of C₅H₇O₂"], "bonds_to_the_centre": [{"donor": "carbonyl O of C₅H₇O₂", "B3LYP-D4_lengths_Å": [1.949, 1.956], "ωB97M-V_bond_orders": [0.48, 0.47]}, {"donor": "O", "B3LYP-D4_lengths_Å": [1.589], "ωB97M-V_bond_orders": [2.08]}, {"donor": "H₂O", "B3LYP-D4_lengths_Å": [2.09, 2.106, 2.311], "ωB97M-V_bond_orders": [0.29, 0.29, 0.15]}], "ωB97M-V_charges_e": {"V": 1.42, "C₅H₇O₂": -0.36, "O": -0.52, "H₂O, on average": 0.16}, "ωB97M-V_spin_on_the_centre": 1.13, "most_positive_proton": {"on": "O", "ωB97M-V_charge_e": 0.446, "B3LYP-D4_bond_length_Å": 0.972}, "ωB97M-V_levels_eV": {"highest filled": -9.284, "lowest empty": -0.157}, "ωB97M-V_dipole_D": 8.09, "ωB97M-V_SMD_solvation_energy_kJ_per_mol": -281.7, "B3LYP-D4_zero_point_energy_kJ_per_mol": 498.5, "symmetry_number": 1, "searched": {"relaxations by the learned potential": 220, "constitutions ranked by DFT": 26, "forms that DFT began to relax": 10}, "other_forms": [{"form": "[VO(C₅H₇O₂)(H₂O)₂]⁺", "spin": "doublet", "shape": "square pyramidal", "donors": {"carbonyl O of C₅H₇O₂": 2, "O": 1, "H₂O": 2}, "free_energy_above_it_with_no_outer_waters_kJ_per_mol": {"ωB97M-V": 5.6, "PBE0-D3(BJ)": 0.5, "r²SCAN-D4": 5.6, "LC-ωPBE-D3(BJ)": 1.4}}], "B3LYP-D4_harmonic_wavenumbers_cm⁻¹": "48 62 90 93 101 108 121 133 143 158 167 171 178 192 237 243 256 265 291 305 374 381 400 428 455 473 496 531 570 602 655 658 676 689 820 964 967 1023 1026 1029 1037 1048 1211 1308 1346 1357 1364 1418 1419 1434 1435 1560 1562 1573 1578 1584 3037 3037 3112 3112 3166 3166 3232 3732 3736 3754 3808 3809 3832", "B3LYP-D4_atoms_Å": "V 0.000 0.000 0.000; C 1.243 -1.759 -3.684; C 0.554 -0.783 -2.781; O 0.756 -0.957 -1.520; C -0.240 0.246 -3.308; C -0.884 1.220 -2.530; C -1.686 2.308 -3.176; O -0.830 1.260 -1.244; H 2.330 -1.715 -3.501; H 1.040 -1.558 -4.743; H 0.914 -2.780 -3.430; H -0.342 0.307 -4.390; H -2.723 2.259 -2.805; H -1.682 2.231 -4.270; H -1.279 3.286 -2.871; O -1.236 -0.900 0.431; O 1.760 1.474 -0.267; O -0.225 1.376 1.579; O 1.504 -0.890 1.146; H 2.639 1.083 -0.140; H 1.789 1.901 -1.138; H -1.134 1.653 1.779; H 0.293 2.190 1.458; H 1.768 -1.789 0.884; H 1.360 -0.916 2.107", "its_clusters_with_outer_waters": [{"hydrogen_bonds_given_to_the_outer_waters": 6, "hydrogen_bonds_taken_from_them": 3, "ωB97M-V_charge_on_them_e": 0.35, "B3LYP-D4_bonds_to_the_centre_Å": {"carbonyl O of C₅H₇O₂": [1.991, 1.995], "O": [1.604], "H₂O": [2.038, 2.046, 2.21]}, "ωB97M-V_chemical_potential_less_that_with_no_outer_waters_kJ_per_mol": -23.5}], "the_first_cluster's_B3LYP-D4_atoms_Å": "V 0.000 0.000 0.000; C 0.567 -2.480 -3.470; C 0.237 -1.249 -2.680; O 0.466 -1.321 -1.416; C -0.267 -0.107 -3.320; C -0.498 1.128 -2.696; C -0.925 2.309 -3.515; O -0.341 1.343 -1.435; H 1.645 -2.691 -3.367; H 0.316 -2.371 -4.531; H 0.028 -3.341 -3.044; H -0.430 -0.164 -4.395; H -1.794 2.793 -3.043; H -1.167 2.026 -4.547; H -0.107 3.048 -3.528; O -1.518 -0.447 0.263; O 2.072 0.694 -0.327; O 0.019 1.439 1.443; O 0.916 -1.226 1.358; H 2.736 0.658 0.402; H 2.257 1.532 -0.822; H -0.685 1.485 2.141; H 0.603 2.246 1.505; H 1.544 -1.897 0.982; H 1.326 -0.826 2.174; O 0.188 4.034 -0.823; H -0.403 4.640 -1.293; H -0.156 3.128 -0.992; O 2.750 3.073 -1.506; H 1.914 3.567 -1.374; H 3.293 3.296 -0.717; O 1.058 4.200 4.269; H 1.880 4.590 4.602; H 1.183 4.126 3.292; O 0.541 1.556 4.892; H -0.341 1.468 4.467; H 0.792 2.496 4.725; O -2.866 -0.977 2.631; H -3.824 -1.023 2.486; H -2.475 -0.893 1.733; O 3.997 3.343 0.964; H 4.111 2.426 1.302; H 4.697 3.899 1.377; O 2.305 -2.980 -0.126; H 3.214 -2.715 -0.335; H 1.752 -2.556 -0.817; O 1.386 3.704 1.608; H 2.351 3.629 1.392; H 0.958 4.064 0.800; O 3.890 0.702 1.724; H 3.315 0.407 2.474; H 4.624 0.072 1.682; O 2.069 -0.168 3.540; H 1.517 0.494 4.051; H 2.367 -0.823 4.189; O -1.813 1.396 3.401; H -2.306 0.556 3.207; H -2.476 2.102 3.431; O 5.913 5.009 2.057; H 6.814 4.653 2.007; H 5.774 5.182 3.001"}], "notes_on_the_results": {"doubts": ["[VO(H₂O)₅]²⁺: In a cluster with outer waters: It has an imaginary wavenumber of 115i cm⁻¹, which was counted as real, so it may not be a minimum."]}, "run_times": ["a search by a learned potential (OrbMol-v2, with a cheap continuum), with single points by B3LYP-D4 in C-PCM water in PySCF, 4 runs (3 to 20 atoms): 18 to 168 s each on 8 vCPUs (AMD EPYC, Intel Xeon).", "relaxation of the likeliest forms by B3LYP-D4 in C-PCM water, in PySCF, 3 runs (17 atoms): 170 to 589 s each on 8 vCPUs (AMD EPYC).", "a search by a learned potential (OrbMol-v2, with a cheap continuum), with single points and forces by B3LYP-D4 in C-PCM water in PySCF (17 atoms): 227 s on 8 vCPUs (AMD EPYC).", "relaxation of the likeliest forms by B3LYP-D4 in C-PCM water, in PySCF, 2 runs (3 to 14 atoms): 17 to 129 s each on 4 vCPUs (AMD EPYC).", "vibrations by B3LYP-D4 in C-PCM water, in PySCF, 2 runs (3 to 14 atoms): 5 to 218 s each on 4 vCPUs (AMD EPYC).", "def2-TZVPD single points in PySCF, in four functionals in SMD water, and in ωB97M-V also in C-PCM and a vacuum, 12 runs (3 to 25 atoms): 11 to 2,136 s each on 4 vCPUs (AMD EPYC).", "vibrations by B3LYP-D4 in C-PCM water, in PySCF, 5 runs (14 to 25 atoms): 173 to 1,052 s each on 16 vCPUs (AMD EPYC, Intel Xeon).", "a search of outer waters by a learned potential (OrbMol-v2, with a cheap continuum), 7 runs (50 to 61 atoms): 949 to 1,732 s each on 32 vCPUs (AMD EPYC).", "relaxation with outer waters by B3LYP-D4 in C-PCM water, in PySCF, 6 runs (50 to 53 atoms): 524 to 2,000 s each on 16 vCPUs (AMD EPYC, Intel Xeon).", "vibrations with outer waters by B3LYP-D4 in C-PCM water, in PySCF, 20 runs (50 to 61 atoms): 952 to 2,248 s each on 32 vCPUs (AMD EPYC, Intel Xeon).", "def2-TZVPD single points in PySCF, in three functionals in SMD water, 6 runs (50 to 53 atoms): 1,127 to 1,956 s each on 16 vCPUs (AMD EPYC, Intel Xeon).", "a search by a learned potential (OrbMol-v2, with a cheap continuum), with single points and forces by B3LYP-D4 in C-PCM water in PySCF (28 atoms): 1,102 s on 16 vCPUs (AMD EPYC).", "relaxation of the likeliest forms by B3LYP-D4 in C-PCM water, in PySCF (28 atoms): 1,361 s on 16 vCPUs (AMD EPYC).", "relaxation with outer waters by B3LYP-D4 in C-PCM water, in PySCF (61 atoms): 1,560 s on 32 vCPUs (AMD EPYC).", "def2-TZVPD single points in PySCF, in three functionals in SMD water (61 atoms): 1,843 s on 32 vCPUs (AMD EPYC)."]}